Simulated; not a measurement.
{"material": "amorphous Si₄₆Al₂₉Zr₂₅ oxide", "family": "silicate glasses and oxynitrides", "design": {"base": "Si", "second": "Al", "second_percent": 29, "third": "Zr", "third_percent": 25, "fourth": null, "fourth_percent": 0, "nitrogen": 0}, "nominal_atomic_percent": {"Al": 10.16, "O": 64.97, "Si": 16.11, "Zr": 8.76}, "method": "One cell of this glass, which learned potentials quenched from the melt and DFT then relaxed. One cell's values scatter about the glass's. Springs kept the hot anions from pairing. So fast a quench leaves more disorder than a real glass has, and the composition may really crystallise or unmix. VASP then calculated the cells in r²SCAN+rVV10 at one k-point, without spin. A cell counts as relaxed if no force is over 0.15 eV/Å. A learned potential proposes how the ions follow a strain or a field, and directions in which it slides are pinned. That can leave one cell's modulus a fifth too high. The moduli are Voigt's averages, an upper bound. Neighbours are counted within 1.32 times the cation's usual distance to its three nearest anions, and their means are over the cations. The mean bond length averages each kind of bond's median. The formation energy is from the elements' crystals and molecules, whose runs had their own cutoff and k-meshes, with no correction. The electrons' responses are plain r²SCAN's. The spectrum is of independent electrons on a finer mesh, with the empty bands raised by HSE06's shift. Tauc's line is fitted where α is 30,000 to 200,000 per cm, and no gap is given where it ends well below the cells' lowest transitions. The index is at 633 nm, from ε∞ in a finite field, with that spectrum's dispersion.", "check_against_measurements": {"summary": "Against measurements on dense films and bulk glasses of oxides and oxynitrides, this method's mean error, and its root-mean-square error in a change, were: density 1% low and 5% (45 cases); Young's modulus 18% low and 21% (29 cases); index 1% high and 3% (34 cases); dielectric constant κ 3% low and 37% (76 cases); Tauc gap 13% low and 23% (31 cases, and 1 with no value). Over amorphous materials of all sorts, they were 1% high and 2% for 50 bond lengths, and 1% high and 13% for 53 coordination numbers. No formation energy or thermal conductivity was compared.", "properties": {"density": {"bar": "met", "least_change_taken_as_resolved": "12%"}, "Young's modulus": {"bar": "missed, with an error in a change of 21% (23% among films), against a bar of 11% and 64% for predicting no change", "least_change_taken_as_resolved": "26%"}, "refractive index": {"bar": "missed, with an error in a change of 4.1% among films, against a bar of 3.5% and 19% for predicting no change", "least_change_taken_as_resolved": "7%"}, "dielectric constant κ": {"bar": "missed, with an error in a change of 37% (45% among films), against a bar of 15% and 90% for predicting no change", "least_change_taken_as_resolved": "57%"}, "Tauc gap": {"bar": "missed, with an error in a change of 23%, against a bar of 9% and 39% for predicting no change", "least_change_taken_as_resolved": "26%"}, "mean bond length": {"bar": "missed, with an error in a change of 2.7% among films, against a bar of 2% and 22% for predicting no change", "least_change_taken_as_resolved": "4%"}, "mean coordination number": {"bar": "missed, with an error in a change of 13% (15% among films), against a bar of 10% and 69% for predicting no change", "least_change_taken_as_resolved": "17%"}}}, "atoms_in_the_cell": {"Al": 10, "O": 65, "Si": 16, "Zr": 9}, "density_g_per_cm3": 3.462, "youngs_modulus_gpa": 100.736, "mean_coordination": 4.657, "mean_bond_length_angstrom": 1.837, "formation_energy_ev_per_atom": -3.187, "static_dielectric_constant": 8.543, "refractive_index": 1.742, "tauc_gap_ev": 5.66, "bulk_modulus_gpa": 67.811, "shear_modulus_gpa": 40.217, "electronic_dielectric_constant": 2.973, "hse06_gap_between_levels_at_gamma_ev": 5.199, "failures": [], "structure_from_the_learned_potential": {"cubic_cell_side_angstrom": 10.778, "positions_angstrom": {"Al": [[10.569, 5.997, 2.684], [8.512, 9.227, 8.77], [4.643, 7.336, 1.059], [8.652, 4.027, 9.551], [9.215, 7.723, 0.259], [7.128, 9.488, 5.418], [3.63, 1.476, 3.138], [0.114, 10.397, 9.527], [5.304, 1.807, 5.751], [0.889, 6.745, 5.933]], "O": [[3.742, 5.16, 7.89], [3.192, 8.031, 3.924], [1.365, 2.347, 0.137], [7.533, 5.023, 10.421], [1.462, 0.88, 8.558], [3.614, 1.731, 9.812], [1.829, 1.647, 3.586], [7.507, 8.637, 7.404], [2.98, 7.746, 0.451], [6.556, 4.53, 3.847], [2.376, 8.753, 8.782], [0.679, 8.231, 4.835], [3.27, 4.705, 0.375], [0.279, 5.548, 4.6], [4.444, 5.909, 2.202], [3.316, 3.374, 2.653], [3.845, 0.037, 4.181], [1.587, 9.88, 3.014], [7.649, 10.777, 8.888], [1.034, 0.085, 5.575], [9.966, 3.657, 10.589], [7.999, 0.455, 0.749], [3.48, 9.726, 6.573], [6.687, 2.492, 6.53], [10.138, 0.018, 3.842], [3.146, 5.302, 4.542], [10.062, 9.953, 7.875], [9.675, 9.156, 10.147], [10.123, 1.802, 1.81], [8.389, 10.738, 5.894], [8.399, 5.391, 5.436], [1.985, 3.284, 8.393], [5.605, 3.556, 1.662], [5.477, 8.382, 2.153], [1.067, 5.212, 7.004], [7.361, 9.759, 3.484], [5.149, 2.292, 4.015], [1.098, 7.266, 2.509], [4.574, 7.687, 7.892], [9.733, 2.438, 6.935], [7.556, 2.221, 3.095], [7.856, 2.416, 9.302], [1.582, 5.776, 9.418], [1.367, 9.944, 10.72], [9.068, 4.904, 7.984], [6.886, 6.975, 3.633], [8.474, 8.218, 5.261], [5.615, 6.901, 10.524], [5.423, 6.047, 5.959], [8.146, 8.12, 1.565], [5.79, 0.072, 5.864], [4.077, 9.959, 10.448], [5.887, 1.133, 10.413], [8.114, 7.394, 9.553], [10.388, 6.534, 0.756], [2.398, 7.32, 6.58], [0.954, 3.111, 5.554], [5.453, 8.618, 5.081], [10.202, 7.331, 6.876], [10.068, 1.083, 10.023], [8.93, 5.496, 2.866], [0.981, 4.75, 2.164], [3.654, 1.971, 6.32], [6.422, 5.942, 8.221], [4.091, 0.975, 1.577]], "Si": [[4.165, 4.336, 1.645], [3.182, 8.386, 7.445], [2.68, 9.151, 10.33], [4.408, 0.743, 0.055], [7.015, 8.377, 2.656], [2.159, 4.933, 8.192], [6.863, 6.301, 9.788], [10.51, 2.229, 0.299], [0.968, 0.3, 3.909], [4.952, 6.171, 7.481], [7.448, 1.042, 10.141], [4.502, 9.938, 5.316], [6.248, 3.124, 3.106], [1.678, 8.359, 3.531], [7.77, 5.606, 3.92], [2.095, 2.065, 9.53]], "Zr": [[10.026, 9.415, 5.906], [1.813, 4.053, 3.908], [1.808, 1.638, 6.642], [10.1, 4.279, 6.327], [8.093, 1.427, 7.285], [4.62, 6.693, 4.222], [8.259, 6.834, 6.963], [8.634, 0.685, 2.575], [1.629, 5.998, 0.576]]}}, "structure_relaxed_by_dft": {"cubic_cell_side_angstrom": 10.736, "positions_angstrom": {"Al": [[10.51, 5.936, 2.656], [8.501, 9.18, 8.742], [4.611, 7.332, 1.064], [8.649, 4.032, 9.519], [9.191, 7.707, 0.274], [7.088, 9.444, 5.438], [3.631, 1.462, 3.106], [0.128, 10.376, 9.496], [5.276, 1.824, 5.733], [0.88, 6.705, 5.896]], "O": [[3.733, 5.116, 7.862], [3.196, 7.988, 3.872], [1.376, 2.319, 0.184], [7.53, 5.008, 10.41], [1.419, 0.877, 8.547], [3.601, 1.717, 9.754], [1.827, 1.636, 3.544], [7.484, 8.614, 7.365], [2.956, 7.721, 0.454], [6.453, 4.564, 3.837], [2.326, 8.704, 8.75], [0.684, 8.186, 4.8], [3.262, 4.675, 0.337], [0.266, 5.515, 4.558], [4.42, 5.89, 2.182], [3.322, 3.35, 2.622], [3.81, 0.036, 4.167], [1.573, 9.825, 2.96], [7.655, 10.733, 8.874], [1.05, 0.066, 5.541], [9.968, 3.661, 10.554], [7.937, 0.474, 0.804], [3.444, 9.692, 6.566], [6.672, 2.516, 6.489], [10.1, 10.723, 3.838], [3.142, 5.252, 4.532], [10.042, 9.921, 7.84], [9.679, 9.113, 10.106], [10.084, 1.819, 1.861], [8.354, 10.7, 5.87], [8.347, 5.368, 5.393], [1.946, 3.275, 8.385], [5.609, 3.539, 1.636], [5.466, 8.417, 2.09], [1.058, 5.169, 6.948], [7.305, 9.76, 3.501], [5.14, 2.265, 3.987], [1.096, 7.199, 2.481], [4.551, 7.651, 7.887], [9.714, 2.401, 6.913], [7.585, 2.303, 3.154], [7.855, 2.427, 9.274], [1.561, 5.793, 9.356], [1.387, 9.953, 10.698], [9.034, 4.889, 7.944], [6.834, 6.974, 3.592], [8.426, 8.166, 5.218], [5.573, 6.855, 10.494], [5.447, 6.025, 5.957], [8.161, 8.145, 1.597], [5.749, 0.088, 5.87], [4.085, 9.906, 10.362], [5.881, 1.141, 10.321], [8.071, 7.392, 9.541], [10.327, 6.479, 0.745], [2.403, 7.266, 6.535], [0.92, 3.072, 5.5], [5.424, 8.581, 5.086], [10.155, 7.301, 6.843], [10.007, 1.075, 10.043], [8.863, 5.449, 2.825], [0.968, 4.69, 2.136], [3.62, 1.997, 6.279], [6.412, 5.909, 8.213], [4.11, 0.949, 1.553]], "Si": [[4.162, 4.319, 1.608], [3.157, 8.34, 7.423], [2.669, 9.119, 10.29], [4.416, 0.73, 0.025], [6.981, 8.391, 2.644], [2.142, 4.915, 8.154], [6.842, 6.279, 9.778], [10.477, 2.23, 0.344], [0.976, 0.281, 3.877], [4.943, 6.135, 7.472], [7.454, 1.05, 10.119], [4.469, 9.901, 5.307], [6.226, 3.134, 3.101], [1.678, 8.305, 3.489], [7.711, 5.604, 3.884], [2.078, 2.057, 9.515]], "Zr": [[9.985, 9.362, 5.877], [1.806, 3.998, 3.869], [1.777, 1.624, 6.623], [10.044, 4.242, 6.274], [8.053, 1.421, 7.264], [4.601, 6.632, 4.223], [8.2, 6.788, 6.926], [8.587, 0.702, 2.623], [1.612, 5.96, 0.563]]}}, "run_times": ["melt and quench on the learned potential PET-MAD-S 1.6 (with VASP's single points, to correct its pressure), 6 runs (97 to 100 atoms): 5,548 to 5,999 s each on 4 vCPUs (AMD EPYC).", "r²SCAN+rVV10 relaxation in VASP, 6 runs (97 to 100 atoms): 183 to 975 s each on 16 vCPUs (AMD EPYC, Intel Xeon).", "r²SCAN response to a field in VASP, 4 runs (97 to 100 atoms): 642 to 4,913 s each on 16 vCPUs (AMD EPYC, Intel Xeon).", "r²SCAN+rVV10 force constants in VASP, 4 runs (97 to 100 atoms): 463 to 1,897 s each on 16 vCPUs (AMD EPYC, Intel Xeon).", "r²SCAN+rVV10 elastic constants in VASP, 6 runs (97 to 100 atoms): 633 to 1,080 s each on 16 vCPUs (AMD EPYC, Intel Xeon).", "HSE06 levels in VASP, 4 runs (97 to 100 atoms): 118 to 260 s each on 16 vCPUs (AMD EPYC, Intel Xeon).", "r²SCAN optical spectrum in VASP, 4 runs (97 to 100 atoms): 550 to 1,197 s each on 16 vCPUs (AMD EPYC)."]}